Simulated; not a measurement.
{"material": "amorphous SiO₂/largely crystalline HfO₂ with an oxide layer of 50% In and 50% Nb", "family": "dipole layers between amorphous silica and largely crystalline hafnia", "design": {"dopant": "Nb", "codopant": "In", "share": 50}, "added_cations_1e14_per_cm2": {"In": 3.63, "Nb": 3.63}, "method": "Learned potentials made this structure. NEP89 quenched the two films, and PET-MAD relaxed them, and then, with every mass set to 25 u, melted the middle of the stack at 5000 K, held it at 3200 K for 4.5 ps, cooled it to 1400 K in 9 ps and then to 100 K, and relaxed it. r²SCAN at 500 eV (PAW, Γ point, dipole correction) then relaxed it for up to 12 steps, towards 0.12 eV/Å. Atoms tagged 0 stayed where the potentials put them, and those tagged 2 moved as one body. The undoped stacks' and crystalline oxides' values were calculated beforehand in the DFT code, with the same PAW files. A threshold shift is the vacuum step of a blank, which is the same stack with a layer of HfO₂, less this stack's.", "check_against_measurements": "This method missed its check: for six elements, differences between mean shifts were 0.32 V off, where 0.25 was allowed and predicting no change gives 0.44. That supports a large change's direction, and not its size. The other quantities are unchecked. No measured shift was compared for In. No measured shift was compared for Nb.", "limits": "There is no silicon channel, gate metal or fixed charge, and the layer was put at the interface by hand. The potentials have no explicit long-range electrostatics. PET-MAD's energies favour large dipoles more than r²SCAN's do, so it probably exaggerates differences between layers. The slab's free faces can set its gap. The melt's height is fixed by an assumed volume for each oxide, which the added thickness mostly repeats.", "note": "This is one small glass. Its step scatters from glass to glass by 0.6 to 1.2 V, depending on the layer, so only the mean of many is a prediction. A state's shares are as the DFT code divides it among the atoms, and another division would give other shares.", "zero_of_the_shifts": "The blank only adds HfO₂ to HfO₂, which should shift nothing, yet its vacuum step lies 0.26 ± 0.05 V from that of the stack with no layer, for an unknown cause. So the zero of these shifts is unsure by about that much, and those from the blank were mostly more negative than the measured ones. This layer's mean shift is negative from the blank and positive from the stack with no layer, so the calculation doesn't show which way it moves a threshold.", "threshold_shift_of_all_cells_V": {"mean": -0.036, "standard_error": 0.068, "cells": 126, "mean_from_the_stack_with_no_layer": 0.229}, "r2SCAN": {"vacuum_step_hafnia_less_silica_eV": -1.482, "slab_gap_eV": 1.803, "highest_filled_state_shares": {"O": 0.95, "Si": 0.05, "Hf": 0.0, "Nb": 0.0, "In": 0.0}, "lowest_empty_state_shares": {"O": 0.43, "Si": 0.02, "Hf": 0.01, "Nb": 0.22, "In": 0.32}, "threshold_shift_V": 0.193, "largest_force_left_eV_per_angstrom": 0.106, "dopants": {"In": {"effective_coordination_number": 4.93, "oxygen_bond_angstrom": 2.126, "share_of_its_oxygens_on_Si": 0.18, "share_of_its_oxygens_on_Hf": 0.35}, "Nb": {"effective_coordination_number": 4.79, "oxygen_bond_angstrom": 1.934, "share_of_its_oxygens_on_Si": 0.17, "share_of_its_oxygens_on_Hf": 0.39}}, "Si_O_Si_bridges": 45, "oxygens_on_one_Si": 6, "O_O_bonds": 0}, "structure_from_the_learned_potentials": {"cell_angstrom": [10.5, 10.5, 29.0], "elements": "O O O Si O Si Si Si Si O O O Si O O Si O O Si O Si O O Si O Si O Si O Si O O O O O Si O O Si O Si O O O O O O Si O O O O O O O Si O Si Si Si Si O Si O O O O O Si O O O O Hf O Hf Hf O O O O O O O O O Hf Hf O O O Hf O Hf O O O O Hf O Hf O O O Hf O Hf Hf O O O O Hf Hf Hf O Hf Hf O Hf O O O Hf Hf Hf O O O Hf O Hf O O O O O O O O Hf O O O O O Nb O O In O O In Nb O O O O O O In Nb O Nb In O O O", "tags": "101001111001011111000011000010001111110101010010000100011110101101010100221221221222211121211122222122112111212212211112111122121221112121111222111111111111111111111111", "positions_angstrom": [[3.687, 4.263, 12.307], [8.64, 5.703, 7.325], [2.508, 9.901, 8.802], [5.654, 4.928, 6.515], [6.681, 10.021, 8.624], [7.048, 1.07, 8.51], [0.219, 3.966, 11.528], [2.326, 8.959, 11.765], [1.59, 4.797, 9.039], [6.353, 4.644, 7.961], [8.553, 8.902, 7.206], [0.901, 2.504, 11.957], [1.719, 0.686, 8.306], [6.857, 3.029, 12.094], [8.316, 6.56, 11.68], [10.303, 9.608, 12.876], [5.28, 4.032, 10.246], [10.284, 0.195, 11.646], [2.967, 1.622, 5.736], [2.766, 3.223, 5.426], [8.082, 9.222, 8.704], [2.188, 3.916, 7.794], [8.506, 8.388, 9.976], [1.062, 1.071, 11.176], [8.873, 7.211, 5.178], [7.969, 4.474, 8.172], [9.904, 9.843, 5.166], [2.728, 4.519, 6.379], [9.3, 4.247, 12.235], [0.227, 0.651, 5.706], [0.451, 7.987, 6.547], [4.494, 1.259, 5.243], [2.632, 6.062, 14.324], [8.638, 0.5, 8.632], [7.954, 4.219, 9.779], [2.987, 8.414, 9.085], [1.225, 1.456, 9.629], [6.423, 8.461, 11.577], [8.563, 2.838, 5.784], [2.31, 0.134, 11.678], [8.208, 5.837, 5.754], [6.726, 1.921, 9.816], [2.876, 1.287, 7.331], [1.666, 3.061, 18.416], [8.455, 3.114, 7.397], [5.592, 3.574, 5.65], [2.882, 5.184, 9.947], [9.53, 8.482, 5.993], [0.432, 0.506, 7.322], [6.58, 5.996, 5.707], [1.726, 0.815, 5.044], [2.058, 8.097, 10.404], [4.114, 5.325, 6.64], [0.811, 6.047, 8.333], [7.326, 1.817, 5.368], [8.005, 8.118, 11.519], [0.132, 5.155, 16.272], [4.17, 4.952, 10.923], [4.936, 7.944, 11.192], [1.43, 6.865, 7.081], [6.722, 3.34, 10.55], [1.761, 5.754, 5.93], [8.656, 5.605, 12.933], [0.412, 4.098, 9.927], [8.563, 4.352, 5.098], [1.161, 5.091, 12.209], [5.712, 1.647, 7.482], [4.51, 8.3, 9.646], [5.797, 2.002, 5.911], [8.847, 8.914, 12.675], [2.737, 7.598, 7.712], [9.898, 2.016, 5.402], [8.216, 3.042, 22.142], [9.689, 10.041, 23.527], [5.642, 2.928, 15.503], [9.691, 3.041, 23.527], [1.852, 8.29, 22.424], [6.784, 6.481, 18.424], [0.485, 4.789, 23.894], [2.965, 6.54, 22.139], [9.32, 10.02, 18.028], [5.686, 6.542, 21.945], [8.544, 1.292, 23.955], [3.293, 4.791, 23.953], [8.214, 6.544, 22.143], [1.546, 8.297, 20.209], [5.506, 3.022, 19.848], [2.878, 8.328, 18.563], [0.484, 8.291, 23.897], [4.2, 2.951, 18.119], [5.685, 10.041, 21.946], [5.424, 10.022, 19.836], [8.643, 2.67, 14.997], [0.146, 6.544, 19.777], [0.439, 3.04, 21.939], [5.733, 1.29, 23.902], [2.967, 3.041, 22.138], [8.545, 8.293, 23.956], [4.439, 3.04, 23.529], [2.98, 1.339, 16.449], [7.102, 1.292, 22.431], [3.292, 1.292, 23.952], [6.919, 2.971, 18.371], [6.829, 8.312, 20.234], [7.104, 4.792, 22.429], [1.562, 1.279, 20.295], [5.391, 6.556, 19.845], [0.126, 10.022, 19.854], [0.436, 10.04, 21.94], [6.822, 4.735, 20.3], [0.437, 6.541, 21.94], [8.546, 4.794, 23.954], [7.986, 8.268, 18.47], [7.1, 8.292, 22.432], [1.854, 4.789, 22.424], [9.527, 1.288, 19.997], [2.854, 4.822, 18.618], [2.849, 1.243, 18.622], [9.553, 4.758, 19.939], [4.436, 10.04, 23.53], [1.444, 10.166, 18.34], [6.86, 1.275, 20.295], [1.562, 4.821, 20.283], [8.029, 4.807, 18.57], [1.853, 1.291, 22.423], [9.69, 6.541, 23.526], [2.341, 8.525, 16.588], [5.734, 4.79, 23.899], [3.986, 6.589, 18.312], [4.437, 6.54, 23.529], [5.688, 3.04, 21.945], [8.055, 1.247, 18.633], [1.524, 6.455, 18.288], [4.315, 4.72, 20.006], [3.292, 8.291, 23.951], [3.999, 10.039, 18.353], [0.484, 1.292, 23.894], [9.504, 8.3, 19.939], [0.77, 3.493, 14.532], [6.829, 10.101, 18.328], [0.243, 3.041, 19.815], [2.964, 10.041, 22.14], [8.213, 10.042, 22.143], [5.732, 8.291, 23.904], [8.224, 4.784, 16.491], [9.268, 6.562, 18.151], [2.285, 4.478, 13.581], [0.176, 10.369, 14.294], [7.813, 7.817, 16.374], [1.681, 6.644, 16.068], [4.864, 6.35, 11.333], [9.631, 6.32, 14.011], [6.954, 3.385, 14.041], [9.918, 3.332, 16.108], [0.244, 1.527, 16.346], [4.318, 1.335, 20.067], [3.061, 4.611, 16.483], [1.065, 8.578, 12.708], [3.846, 8.622, 12.211], [10.395, 7.817, 15.972], [1.495, 1.502, 14.672], [3.942, 2.968, 16.144], [3.149, 2.746, 14.304], [8.973, 6.5, 15.861], [0.395, 9.768, 16.498], [7.356, 5.361, 13.85], [9.407, 2.978, 18.045], [4.322, 8.301, 20.121]]}, "structure_after_r2SCAN": {"cell_angstrom": [10.5, 10.5, 29.0], "elements": "O O O Si O Si Si Si Si O O O Si O O Si O O Si O Si O O Si O Si O Si O Si O O O O O Si O O Si O Si O O O O O O Si O O O O O O O Si O Si Si Si Si O Si O O O O O Si O O O O Hf O Hf Hf O O O O O O O O O Hf Hf O O O Hf O Hf O O O O Hf O Hf O O O Hf O Hf Hf O O O O Hf Hf Hf O Hf Hf O Hf O O O Hf Hf Hf O O O Hf O Hf O O O O O O O O Hf O O O O O Nb O O In O O In Nb O O O O O O In Nb O Nb In O O O", "tags": "101001111001011111000011000010001111110101010010000100011110101101010100221221221222211121211122222122112111212212211112111122121221112121111222111111111111111111111111", "positions_angstrom": [[3.716, 4.249, 12.345], [8.64, 5.703, 7.325], [2.506, 9.906, 8.81], [5.654, 4.928, 6.515], [6.681, 10.021, 8.624], [7.048, 1.068, 8.516], [0.248, 3.976, 11.559], [2.297, 8.943, 11.748], [1.601, 4.8, 9.047], [6.353, 4.644, 7.961], [8.553, 8.902, 7.206], [0.901, 2.498, 11.958], [1.719, 0.686, 8.306], [6.93, 3.011, 12.098], [8.256, 6.571, 11.743], [10.29, 9.606, 12.868], [5.306, 4.034, 10.29], [10.27, 0.196, 11.642], [2.967, 1.622, 5.736], [2.766, 3.223, 5.426], [8.082, 9.222, 8.704], [2.188, 3.916, 7.794], [8.478, 8.374, 9.982], [1.049, 1.07, 11.173], [8.873, 7.211, 5.178], [7.969, 4.474, 8.172], [9.904, 9.843, 5.166], [2.728, 4.519, 6.379], [9.33, 4.278, 12.263], [0.227, 0.651, 5.706], [0.451, 7.987, 6.547], [4.494, 1.259, 5.243], [2.654, 6.008, 14.385], [8.645, 0.494, 8.651], [7.967, 4.228, 9.78], [2.984, 8.418, 9.078], [1.224, 1.458, 9.628], [6.397, 8.482, 11.584], [8.563, 2.838, 5.784], [2.287, 0.115, 11.67], [8.208, 5.837, 5.754], [6.738, 1.934, 9.808], [2.876, 1.287, 7.331], [1.687, 2.955, 18.481], [8.455, 3.114, 7.397], [5.592, 3.574, 5.65], [2.897, 5.162, 9.966], [9.53, 8.482, 5.993], [0.432, 0.506, 7.322], [6.58, 5.996, 5.707], [1.726, 0.815, 5.044], [2.046, 8.083, 10.383], [4.114, 5.325, 6.64], [0.811, 6.047, 8.333], [7.326, 1.817, 5.368], [7.975, 8.129, 11.532], [0.149, 5.066, 16.309], [4.18, 4.944, 10.955], [4.917, 7.948, 11.196], [1.43, 6.865, 7.081], [6.753, 3.344, 10.56], [1.761, 5.754, 5.93], [8.649, 5.607, 12.974], [0.433, 4.123, 9.959], [8.563, 4.352, 5.098], [1.199, 5.065, 12.278], [5.712, 1.647, 7.482], [4.502, 8.312, 9.651], [5.797, 2.002, 5.911], [8.82, 8.938, 12.674], [2.737, 7.598, 7.712], [9.898, 2.016, 5.402], [8.223, 2.923, 22.217], [9.697, 9.922, 23.602], [5.7, 2.921, 15.554], [9.698, 2.922, 23.602], [1.859, 8.172, 22.499], [6.804, 6.361, 18.497], [0.492, 4.67, 23.97], [2.972, 6.422, 22.214], [9.35, 9.914, 18.1], [5.693, 6.424, 22.02], [8.551, 1.174, 24.03], [3.3, 4.672, 24.028], [8.221, 6.426, 22.218], [1.567, 8.193, 20.276], [5.53, 2.912, 19.918], [2.908, 8.219, 18.636], [0.492, 8.173, 23.972], [4.234, 2.861, 18.191], [5.692, 9.923, 22.021], [5.444, 9.914, 19.911], [8.68, 2.58, 15.042], [0.164, 6.429, 19.847], [0.446, 2.922, 22.014], [5.74, 1.172, 23.977], [2.974, 2.923, 22.214], [8.552, 8.175, 24.031], [4.446, 2.921, 23.604], [3.029, 1.277, 16.503], [7.11, 1.174, 22.506], [3.299, 1.173, 24.027], [6.946, 2.855, 18.442], [6.846, 8.19, 20.307], [7.111, 4.674, 22.504], [1.585, 1.166, 20.358], [5.416, 6.439, 19.922], [0.157, 9.91, 19.922], [0.443, 9.921, 22.015], [6.844, 4.62, 20.367], [0.444, 6.423, 22.015], [8.553, 4.675, 24.03], [8.013, 8.156, 18.548], [7.108, 8.174, 22.507], [1.862, 4.671, 22.499], [9.545, 1.176, 20.07], [2.884, 4.708, 18.699], [2.878, 1.142, 18.672], [9.574, 4.636, 20.008], [4.443, 9.922, 23.605], [1.469, 10.066, 18.399], [6.881, 1.163, 20.366], [1.581, 4.707, 20.354], [8.056, 4.696, 18.629], [1.86, 1.173, 22.498], [9.697, 6.423, 23.602], [2.38, 8.424, 16.661], [5.741, 4.672, 23.974], [4.012, 6.473, 18.402], [4.444, 6.421, 23.604], [5.696, 2.922, 22.02], [8.081, 1.134, 18.706], [1.541, 6.34, 18.36], [4.331, 4.6, 20.095], [3.299, 8.172, 24.026], [4.027, 9.931, 18.428], [0.492, 1.174, 23.97], [9.528, 8.194, 20.015], [0.817, 3.402, 14.573], [6.855, 9.985, 18.415], [0.266, 2.925, 19.881], [2.971, 9.923, 22.215], [8.22, 9.924, 22.218], [5.74, 8.172, 23.979], [8.266, 4.686, 16.546], [9.29, 6.444, 18.237], [2.319, 4.424, 13.64], [0.207, 10.319, 14.298], [7.832, 7.716, 16.459], [1.71, 6.547, 16.146], [4.862, 6.356, 11.335], [9.615, 6.338, 14.054], [7.013, 3.31, 14.058], [9.946, 3.242, 16.159], [0.294, 1.433, 16.384], [4.335, 1.232, 20.13], [3.092, 4.529, 16.552], [1.023, 8.551, 12.663], [3.812, 8.606, 12.214], [10.424, 7.73, 16.081], [1.568, 1.426, 14.729], [4.004, 2.91, 16.203], [3.22, 2.688, 14.36], [8.998, 6.423, 15.918], [0.418, 9.69, 16.549], [7.378, 5.297, 13.908], [9.442, 2.868, 18.107], [4.343, 8.192, 20.196]]}, "run_times": ["melt and quench of 2 cells with the learned potential PET-MAD, 64 runs (168 atoms): 4,223 to 6,777 s each on 4 vCPUs (AMD EPYC).", "r²SCAN relaxation, 127 runs (168 atoms): 143 to 1,041 s each on 16 vCPUs (AMD EPYC, Intel Xeon).", "HSE06 single point, 4 runs (168 atoms): 606 to 761 s each on 16 vCPUs (AMD EPYC, Intel Xeon)."]}